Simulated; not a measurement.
{"formula": "Fe7PtN2", "space_group": "Fm-3m", "property": "electric field gradients and quadrupole couplings", "method": {"name": "r²SCAN", "program": "dft", "known_error": "In our tests on 74 crystals, none a known magnet or with a U, 83 quadrupole couplings lay typically 10% from the measured ones, but small ones can be far off, and in four salts with nearly degenerate d orbitals Fe's Mössbauer splittings were mostly 1.6 to 3 times too large."}, "notes": ["The gradients are for atoms at rest. Vzz is the tensor's principal value of largest size. A site's number counts its element's sites in the structure's order.", "Spin–orbit coupling is left out, which can move the gradients at and beside Pt. In our tests it moved some heavy elements' by next to nothing, and Bi's in Bi₂Se₃ by over half.", "The gradients are those of the magnetic state, whose order, uneven filling of the orbitals or slight distortion can give a site a gradient or an asymmetry that the structure's symmetry forbids. Where it makes a site's atoms differ, the largest is given.", "The remaining notes are on the crystal's structure and ground state.", "r²SCAN can give a metal moments that are too large, or that the real one lacks, and can choose the wrong order."], "structure": {"cell": {"a": 7.642}, "sites": [["Fe", "4a", 0, 0, 0], ["Fe", "24d", 0, 0.25, 0.25], ["Pt", "4b", 0.5, 0.5, 0.5], ["N", "8c", 0.25, 0.25, 0.25]], "relaxed_in": "r²SCAN", "starting_structure": "a calculated one, made by putting other elements into a structure from the Materials Project or the Crystallography Open Database and relaxing it with the learned potential PET-OMat"}, "values": {"sites": {"Fe1": {"Vzz_1e21_V_per_m2": 0.0}, "Fe2": {"Vzz_1e21_V_per_m2": -4.63, "asymmetry": 0.01, "Vzz_axis": "along ⟨100⟩ (towards a neighbouring N)"}, "Pt": {"Vzz_1e21_V_per_m2": 0.0}, "N": {"Vzz_1e21_V_per_m2": 0.0}}}, "ground_state": {"method": "r²SCAN", "program": "dft", "energy_above_hull_meV_per_atom": 11, "magnetic_order": "ferromagnetic"}, "notes_on_the_results": {"notes": ["By Löwdin's projections, Fe2's d orbitals hold 6.65 electrons, and dxy + dx²−y² − (dxz + dyz)/2 − dz² is +0.18, with z along the axis of Vzz. These counts move charge from anions to cations, so they compare only between sites with like neighbours, and to about 0.03 electron. A positive imbalance makes Vzz more positive, but uneven p orbitals, which aren't counted, often outweigh it."]}, "run_times": {"this_property": ["r²SCAN single point with electric field gradients, 2 runs (10 atoms, spin-polarised): 24 s (12×12×12 k-mesh) and 33 s (15×15×15 k-mesh) on 16 vCPUs (AMD EPYC).", "r²SCAN single point (10 atoms, 9×9×9 k-mesh, spin-polarised): 45 s on 4 vCPUs (AMD EPYC).", "Together these used 18 vCPU-minutes."]}}